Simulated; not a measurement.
{"formula": "LaScNpO6", "space_group": "P-31c", "property": "band gap", "method": {"name": "HSE06, without phonons or spin–orbit coupling", "program": "dft", "known_error": "We have no test on such magnets, and in our tests on four magnetic dioxides of actinides HSE06 missed the measured gap by 0.3 eV on average."}, "notes": ["The least direct gap is taken within one spin.", "HSE06's band edges were sought on its k-mesh, at points where the ground state's bands lie at or near their edges, and where its own levels pointed to a narrower gap. So a place that symmetry doesn't fix is usually taken from those bands, and is only rough.", "Spin–orbit coupling, which is left out, splits a partly filled f shell, and may change this gap markedly.", "Coordinates of k are in the reciprocal axes of the conventional cell.", "The remaining notes are on the crystal's structure and ground state.", "A partly filled 5f shell has several states in r²SCAN, and a calculation can end in one that is up to 0.1 eV per atom above the lowest, with another gap and another ranking of the magnetic orders.", "The ground state's moments on neptunium are the spins alone, without the orbital moments that spin–orbit coupling brings. The real moments on neptunium, and their order, may be quite different, or they may vanish.", "r²SCAN puts the filled 5f levels of neptunium too high and the empty ones too low, so the real gap may be much wider than r²SCAN's, as it was by 1.5 to 2 eV in our tests of three dioxides.", "r²SCAN can choose the wrong magnetic order, or give one to a crystal that really has none."], "caution": "The crystal's structure or ground state is in some doubt; see the notes after the results.", "structure": {"cell": {"a": 5.545, "c": 10.13}, "sites": [["La", "2b", 0, 0, 0], ["Sc", "2c", "1/3", "2/3", 0.25], ["Np", "2d", "2/3", "1/3", 0.25], ["O", "12i", 0.0068, 0.3647, 0.6417]], "relaxed_in": "r²SCAN", "starting_structure": "a calculated one from the Alexandria database"}, "values": {"band_gap_eV": 3.87, "gap_type": "indirect", "valence_top_at": "Γ", "conduction_bottom_at": "near k = (0.29, 0, 0)", "least_direct_gap_eV": 3.94, "least_direct_gap_at": "Γ", "band_gap_with_spin_orbit_eV": null}, "ground_state": {"method": "r²SCAN", "program": "dft", "energy_above_hull_meV_per_atom": 15, "band_gap_eV": 2.15, "band_gap_with_spin_orbit_eV": 1.83, "magnetic_order": "ferromagnetic", "kind_of_order_is_decided_in_this_method": false}, "notes_on_the_results": {"notes": ["Both edges belong to the majority spin.", "HSE06 with spin–orbit coupling isn't set up here for magnets. The change that the coupling makes in r²SCAN would leave a gap of 3.55 eV, but what it does to this partly filled shell there needn't hold in HSE06.", "The remaining notes are on the crystal's structure and ground state.", "The magnetic order is undecided, since the lowest states are too close to rank with confidence."]}, "run_times": {"this_property": ["HSE06 single point with band energies, 2 runs (18 atoms, 32 k-points, bands at 2 k-points, spin-polarised): 2.8 to 3.7 min each on 16 vCPUs (Intel Xeon).", "PBEsol+U single point, 2 runs (18 atoms, 12 k-points, spin-polarised): 13 to 14 s each on 4 vCPUs (Intel Xeon).", "PBEsol+U search for the lowest filling of the orbitals (18 atoms, 12 k-points, spin-polarised, light settings): 2.0 min on 4 vCPUs (Intel Xeon).", "Together these used 1.9 vCPU-hours."]}}